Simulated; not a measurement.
{"formula": "Li2BeCl4", "space_group": "I-42m", "property": "relaxed structure and formation energy", "method": {"name": "r²SCAN", "program": "dft", "known_error": "On oxides and halides in our tests, it missed measured formation enthalpies by 0.07 eV per atom and volumes by 1% on average. Its competing phases and elements may have used any of our builds. Put on one zero, their energies agreed within 0.13 meV per atom in nine of ten, but about one magnetic run in fifty ended in another state."}, "notes": ["A learned potential took the relaxation's first steps, and DFT finished it. No distortion of lower symmetry was looked for, except any that an order of spins or orbitals brings, so the crystal may be unstable against one.", "The hull is built from a list of measured and predicted phases of these elements, in the same method. Most of those were relaxed by a learned potential and then loosely by DFT, which in a few left the potential's cell as it was.", "The formation energy is relative to bcc Li, hcp Be and Cl₂ molecules.", "The gap of a halide in r²SCAN is typically 25 to 35% too narrow, by our tests."], "structure": {"cell": {"a": 5.647, "c": 9.513}, "sites": [["Li", "4d", 0, 0.5, 0.25], ["Be", "2a", 0, 0, 0], ["Cl", "8i", 0.2118, 0.2118, 0.1184]], "relaxed_in": "r²SCAN", "before_relaxation": {"source": "a calculated one from the Open Quantum Materials Database", "space_group": "I-42m", "cell": {"a": 5.663, "c": 9.438}, "sites": [["Li", "4d", 0, 0.5, 0.25], ["Be", "2a", 0, 0, 0], ["Cl", "8i", 0.2123, 0.2123, 0.1179]]}}, "values": {"formation_energy_eV_per_atom": -1.895, "energy_above_hull_meV_per_atom": 6, "cohesive_energy_eV_per_atom": 3.63, "band_gap_eV": 6.93, "gap_is_direct": false, "least_direct_gap_eV": 7.05, "density_g_per_cm3": 1.8, "volume_Å3_per_atom": 21.67, "magnetic_order": "none", "dimensions_of_bonding": 3, "is_polar": false, "nearest_neighbours_Å": {"Be–Cl": 2.03, "Li–Cl": 2.38}, "neighbours": {"Li": "4 Cl at 2.38 Å [LiCl₄ tetrahedron, angles 106 to 116°]", "Be": "4 Cl at 2.03 Å [BeCl₄ tetrahedron]", "Cl": "1 Be at 2.03 Å and 2 Li at 2.38 Å"}, "shortest_distances_of_other_pairs_Å": {"Li–Be": 3.69, "Li–Li": 3.99}, "lowest_mixture_of_other_formulas": [{"formula": "LiCl", "space_group": "Fm-3m", "share_of_atoms": 0.571, "formation_energy_eV_per_atom": -2.071, "structure_is_from": "the Materials Project"}, {"formula": "BeCl2", "space_group": "I4_1/acd", "share_of_atoms": 0.429, "formation_energy_eV_per_atom": -1.651, "structure_is_from": "the Materials Project"}], "energy_above_that_mixture_meV_per_atom": -4}, "measured": ["Measured on Li2BeCl4 (phase not stated): formation enthalpy -1320 kJ/mol (298 K)."], "notes_on_the_results": {"notes": ["Through its 4 Cl, Li shares corners with 4 Li (Li–Cl–Li 114°) and 4 Be. Through its 4 Cl, Be shares corners with 8 Li.", "The crystal lies 6 meV per atom above another structure of this formula, one from the Materials Project in space group Pnma. That structure has a formation energy of −1.901 eV per atom and 19.0 Å³ per atom, and is listed with 28 atoms in its primitive cell. On its own mesh of k-points, that structure's gap is 7.2 eV in r²SCAN.", "The relaxed crystal is itself among the listed phases, one from OQMD.", "No moments survive from a start with parallel spins.", "The band gap is indirect, from a point near k = (0.57, 0, 0) to Γ. The least direct gap lies at Γ. Here k is in the reciprocal axes of the conventional cell."]}, "run_times": {"relaxation_and_ground_state": ["The learned potential PET-MAD, first guess at the structure, which DFT may not use (7 atoms): 10 s on 4 vCPUs (Intel Xeon).", "r²SCAN single point, 2 runs (7 atoms): 8 s (245 k-points) and 9 s (75 k-points, spin-polarised) on 4 vCPUs (Intel Xeon).", "r²SCAN relaxation (7 atoms, 75 k-points, 6 steps): 12 s on 4 vCPUs (Intel Xeon).", "r²SCAN single point with band energies, 3 runs (7 atoms, 75 k-points): from 7 s (bands at 10 k-points) to 12 s (bands at 62 k-points) on 4 vCPUs (Intel Xeon), summing to 27 s.", "Together these used 4.4 vCPU-minutes."]}}